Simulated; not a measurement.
{"material": "amorphous SiO₂/largely crystalline HfO₂ with an oxide layer of 50% Sr and 50% Zr, at 10.9×10¹⁴ cations/cm²", "family": "thinner and thicker dipole layers between amorphous silica and largely crystalline hafnia", "design": {"dopant": "Zr", "codopant": "Sr", "share": 50, "cations": 12}, "added_cations_1e14_per_cm2": {"Sr": 5.44, "Zr": 5.44}, "method": "Learned potentials made this structure. NEP89 quenched the two films, and PET-MAD relaxed them, and then, with every mass set to 25 u, melted the middle of the stack at 5000 K, held it at 3200 K for 4.5 ps, cooled it to 1400 K in 9 ps and then to 100 K, and relaxed it. r²SCAN at 500 eV (PAW, Γ point, dipole correction) then relaxed it for up to 12 steps, towards 0.12 eV/Å. Atoms tagged 0 stayed where the potentials put them, and those tagged 2 moved as one body. The undoped stacks' and crystalline oxides' values were calculated beforehand in the DFT code, with the same PAW files. A threshold shift is the vacuum step of a blank, which is the same stack with a layer of HfO₂, less this stack's. The blank's layer has as many cations as this one. What HSE06 adds to the blank is taken from a blank with eight. No cell was tested for whether bonds still join the silica to the hafnia.", "check_against_measurements": "At this dose the method failed its check. With La, Al and Y, mean shifts from the blank were 0.37 V off, where predicting no shift gives 0.29, though the three came out in the measured order. From the stack with no layer, which wasn't the check's zero, they were 0.20 V off. The measured values were interpolated or scaled from other doses, and the other elements and quantities are unchecked at this one. Measured with Sr alone, in other stacks: the most negative of five caps of unknown dose (Kirsch et al., Applied Physics Letters, 2008), whose shifts were 0.25 to 0.6 V in size (Sivasubramani et al., VLSI Symposium 2007). No measured shift was compared for Zr.", "limits": "There is no silicon channel, gate metal or fixed charge, and the layer was put at the interface by hand. The potentials have no explicit long-range electrostatics. PET-MAD's energies favour large dipoles more than r²SCAN's do, so it probably exaggerates differences between layers. The slab's free faces can set its gap. The melt's height is fixed by an assumed volume for each oxide, which the added thickness mostly repeats.", "note": "This is one small glass. Its step scatters from glass to glass by 0.6 to 1.2 V, depending on the layer, so only the mean of many is a prediction. A state's shares are as the DFT code divides it among the atoms, and another division would give other shares.", "zero_of_the_shifts": "The blank only adds HfO₂ to HfO₂, which should shift nothing, yet its vacuum step lies 0.41 ± 0.05 V from that of the stack with no layer, for an unknown cause. So the zero of these shifts is unsure by about that much, and those from the blank were mostly more negative than the measured ones.", "threshold_shift_of_all_cells_V": {"mean": -0.906, "standard_error": 0.074, "cells": 127, "mean_from_the_stack_with_no_layer": -0.501}, "r2SCAN": {"vacuum_step_hafnia_less_silica_eV": -1.08, "slab_gap_eV": 3.678, "highest_filled_state_shares": {"O": 0.94, "Si": 0.05, "Hf": 0.0, "Sr": 0.01, "Zr": 0.0}, "lowest_empty_state_shares": {"O": 0.42, "Si": 0.02, "Hf": 0.05, "Sr": 0.06, "Zr": 0.44}, "threshold_shift_V": -1.199, "largest_force_left_eV_per_angstrom": 0.117, "dopants": {"Sr": {"effective_coordination_number": 5.11, "oxygen_bond_angstrom": 2.525, "share_of_its_oxygens_on_Si": 0.48, "share_of_its_oxygens_on_Hf": 0.37}, "Zr": {"effective_coordination_number": 5.01, "oxygen_bond_angstrom": 2.054, "share_of_its_oxygens_on_Si": 0.42, "share_of_its_oxygens_on_Hf": 0.38}}, "Si_O_Si_bridges": 38, "oxygens_on_one_Si": 19, "O_O_bonds": 0}, "structure_from_the_learned_potentials": {"cell_angstrom": [10.5, 10.5, 31.0], "elements": "O O O Si O O Si O O Si Si Si O O Si Si O Si O Si O Si Si Si O O Si O Si O O O Si Si O O Si O O Si O O Si O O O O O O O O O O Si O Si Si O O Si O O O O O O O O Si O O O O Hf Hf O O O O O O O O Hf Hf O O Hf O O O Hf O O O O Hf Hf O O O O Hf O Hf O O O Hf O Hf Hf O O O O O Hf Hf Hf O O O Hf Hf O O Hf O Hf O O O Hf O Hf O O O O Hf O Hf O Sr Zr Sr O Zr Sr Sr O O Sr O O O O Zr O O O O Zr O Sr O Zr O O O O Zr O", "tags": "011011110011110001000010000011011101011110111101000011001110011110001010212112212221211212111111112222111222212212111221122122111222221121122211111111111111111111111111111111", "positions_angstrom": [[9.99, 1.163, 5.578], [6.518, 1.378, 10.983], [3.688, 1.433, 15.099], [6.334, 0.602, 7.368], [10.181, 8.478, 9.578], [8.514, 3.315, 14.994], [7.191, 2.502, 14.501], [0.324, 9.216, 11.977], [8.33, 4.993, 8.071], [7.31, 4.896, 9.335], [10.279, 1.928, 9.496], [5.066, 9.042, 9.987], [8.593, 10.132, 10.886], [0.335, 3.006, 10.548], [10.016, 8.405, 7.959], [2.273, 7.023, 7.188], [2.165, 5.665, 6.29], [0.082, 7.124, 18.048], [5.89, 4.426, 8.654], [10.462, 2.546, 6.368], [2.137, 4.033, 8.36], [7.879, 7.685, 6.145], [3.392, 3.986, 11.909], [8.198, 4.75, 6.454], [9.816, 9.944, 7.458], [5.176, 10.099, 6.816], [4.969, 8.501, 7.038], [7.59, 0.715, 6.35], [6.372, 2.942, 11.486], [7.289, 6.34, 10.083], [8.616, 7.689, 7.583], [4.78, 3.249, 11.451], [0.71, 2.992, 12.14], [10.161, 9.729, 10.619], [2.608, 6.528, 8.713], [7.374, 3.885, 10.628], [9.007, 10.452, 6.133], [0.456, 4.355, 12.93], [2.829, 4.913, 10.738], [7.679, 0.693, 10.079], [3.619, 3.806, 16.314], [3.49, 7.952, 6.594], [6.793, 7.17, 11.418], [10.301, 4.048, 19.691], [8.657, 1.849, 9.568], [5.952, 2.791, 15.464], [8.546, 9.016, 5.381], [7.781, 0.97, 14.452], [6.987, 0.029, 8.733], [0.841, 7.789, 7.238], [8.214, 6.169, 5.611], [1.482, 3.083, 6.007], [7.953, 7.365, 12.472], [4.475, 2.492, 16.071], [6.249, 7.796, 6.3], [5.566, 3.624, 7.256], [1.875, 5.252, 9.443], [9.242, 6.76, 17.259], [0.412, 0.497, 9.963], [2.477, 4.132, 6.775], [10.492, 2.224, 7.95], [6.333, 8.671, 10.848], [1.779, 10.045, 14.067], [2.221, 7.693, 12.823], [3.973, 9.948, 10.563], [5.664, 2.043, 7.568], [4.088, 3.887, 6.627], [4.992, 8.235, 8.627], [1.072, 8.744, 13.392], [6.736, 4.058, 6.207], [0.408, 5.628, 9.828], [9.41, 3.754, 6.024], [3.572, 0.336, 23.605], [9.066, 0.392, 21.424], [2.159, 5.593, 24.09], [2.33, 3.906, 19.807], [2.352, 9.08, 21.978], [8.78, 2.094, 25.569], [8.782, 9.09, 25.57], [2.347, 5.501, 21.928], [1.044, 0.343, 23.804], [6.295, 3.844, 23.805], [0.722, 9.094, 25.616], [0.655, 2.246, 19.33], [10.076, 0.342, 25.197], [2.403, 7.24, 20.055], [7.694, 7.54, 19.801], [2.16, 9.093, 24.09], [6.203, 5.856, 18.209], [8.781, 5.594, 25.572], [4.858, 1.719, 17.489], [3.825, 7.313, 21.536], [4.859, 5.571, 21.803], [2.927, 2.035, 21.84], [7.59, 5.751, 21.955], [9.604, 1.891, 18.136], [3.643, 3.914, 21.401], [9.028, 3.801, 21.421], [8.823, 7.337, 23.612], [3.53, 9.091, 25.563], [8.824, 0.338, 23.614], [0.722, 2.094, 25.618], [1.138, 8.916, 20.226], [5.212, 7.381, 20.097], [1.086, 5.506, 20.25], [6.296, 0.345, 23.804], [3.571, 3.84, 23.606], [1.043, 3.843, 23.802], [4.824, 7.343, 25.191], [0.509, 8.726, 18.034], [7.412, 9.094, 24.097], [2.158, 2.094, 24.089], [7.622, 9.09, 21.936], [5.97, 2.093, 25.618], [7.739, 4.131, 19.991], [10.144, 5.604, 21.714], [0.125, 0.18, 19.773], [4.823, 0.342, 25.19], [10.076, 3.842, 25.196], [3.984, 0.107, 18.287], [10.159, 9.0, 21.609], [1.045, 7.342, 23.804], [6.297, 7.344, 23.806], [6.303, 5.532, 20.272], [4.824, 3.843, 25.191], [5.97, 5.592, 25.619], [7.808, 2.035, 21.917], [6.33, 9.146, 20.297], [5.041, 3.899, 19.953], [7.41, 2.094, 24.096], [3.529, 2.091, 25.56], [3.53, 5.594, 25.561], [0.723, 5.592, 25.616], [10.076, 7.342, 25.196], [4.947, 9.099, 21.838], [8.941, 7.312, 21.47], [3.573, 7.339, 23.605], [5.163, 0.472, 20.074], [3.204, 9.684, 16.664], [8.821, 3.841, 23.614], [7.411, 5.594, 24.098], [5.97, 9.095, 25.618], [3.697, 0.166, 21.526], [10.279, 2.103, 21.259], [3.773, 5.347, 18.024], [4.684, 8.436, 15.922], [10.123, 6.387, 11.859], [6.53, 7.631, 15.822], [9.56, 10.365, 17.906], [1.706, 4.789, 15.094], [6.783, 2.206, 19.061], [10.403, 1.745, 12.801], [10.315, 7.158, 19.74], [8.242, 8.872, 14.475], [4.699, 8.816, 13.985], [5.394, 9.104, 18.039], [5.388, 6.603, 12.0], [1.24, 6.008, 17.936], [9.799, 1.83, 14.695], [10.479, 7.919, 14.192], [8.097, 9.322, 17.233], [3.498, 4.887, 13.253], [7.961, 0.024, 19.747], [3.958, 6.927, 13.359], [3.697, 6.792, 15.439], [3.694, 0.465, 12.754], [1.056, 2.467, 15.365], [7.365, 7.385, 17.619], [2.013, 1.303, 17.887], [10.282, 0.21, 15.943], [2.373, 2.7, 12.19], [6.786, 3.013, 13.021], [1.88, 0.687, 15.922], [2.737, 10.154, 19.805]]}, "structure_after_r2SCAN": {"cell_angstrom": [10.5, 10.5, 31.0], "elements": "O O O Si O O Si O O Si Si Si O O Si Si O Si O Si O Si Si Si O O Si O Si O O O Si Si O O Si O O Si O O Si O O O O O O O O O O Si O Si Si O O Si O O O O O O O O Si O O O O Hf Hf O O O O O O O O Hf Hf O O Hf O O O Hf O O O O Hf Hf O O O O Hf O Hf O O O Hf O Hf Hf O O O O O Hf Hf Hf O O O Hf Hf O O Hf O Hf O O O Hf O Hf O O O O Hf O Hf O Sr Zr Sr O Zr Sr Sr O O Sr O O O O Zr O O O O Zr O Sr O Zr O O O O Zr O", "tags": "011011110011110001000010000011011101011110111101000011001110011110001010212112212221211212111111112222111222212212111221122122111222221121122211111111111111111111111111111111", "positions_angstrom": [[9.99, 1.163, 5.578], [6.617, 1.327, 11.027], [3.89, 1.309, 14.954], [6.334, 0.602, 7.368], [10.209, 8.41, 9.559], [8.735, 3.167, 15.083], [7.422, 2.415, 14.488], [0.39, 9.151, 11.941], [8.33, 4.993, 8.071], [7.31, 4.896, 9.335], [10.325, 1.868, 9.49], [5.13, 9.098, 9.938], [8.634, 10.053, 10.853], [0.386, 2.896, 10.586], [10.016, 8.405, 7.959], [2.273, 7.023, 7.188], [2.165, 5.665, 6.29], [0.462, 6.685, 17.771], [5.89, 4.426, 8.654], [10.462, 2.546, 6.368], [2.137, 4.033, 8.36], [7.879, 7.685, 6.145], [3.498, 3.872, 11.894], [8.198, 4.75, 6.454], [9.816, 9.944, 7.458], [5.176, 10.099, 6.816], [4.969, 8.501, 7.038], [7.59, 0.715, 6.35], [6.532, 2.898, 11.526], [7.33, 6.353, 10.031], [8.616, 7.689, 7.583], [4.936, 3.148, 11.598], [0.829, 2.811, 12.158], [10.207, 9.653, 10.593], [2.608, 6.528, 8.713], [7.433, 3.871, 10.597], [9.007, 10.452, 6.133], [0.564, 4.131, 13.013], [3.041, 4.801, 10.673], [7.736, 0.645, 10.077], [3.803, 3.585, 16.334], [3.49, 7.952, 6.594], [6.872, 7.122, 11.406], [10.63, 3.592, 19.411], [8.703, 1.803, 9.571], [6.106, 2.743, 15.328], [8.546, 9.016, 5.381], [7.949, 0.858, 14.47], [6.987, 0.029, 8.733], [0.841, 7.789, 7.238], [8.214, 6.169, 5.611], [1.482, 3.083, 6.007], [8.075, 7.353, 12.402], [4.681, 2.316, 15.977], [6.249, 7.796, 6.3], [5.566, 3.624, 7.256], [1.976, 5.223, 9.484], [9.688, 6.254, 16.902], [0.445, 0.418, 9.908], [2.477, 4.132, 6.775], [10.492, 2.224, 7.95], [6.264, 8.602, 10.912], [2.067, 9.872, 13.872], [2.475, 7.628, 12.533], [4.108, 10.147, 10.382], [5.664, 2.043, 7.568], [4.088, 3.887, 6.627], [4.992, 8.235, 8.627], [1.32, 8.594, 13.197], [6.736, 4.058, 6.207], [0.537, 5.555, 9.986], [9.41, 3.754, 6.024], [3.954, -0.188, 23.318], [9.407, -0.11, 21.153], [2.541, 5.069, 23.803], [2.641, 3.385, 19.579], [2.729, 8.558, 21.7], [9.162, 1.571, 25.283], [9.164, 8.566, 25.284], [2.723, 5.01, 21.641], [1.426, -0.18, 23.518], [6.677, 3.321, 23.518], [1.104, 8.57, 25.33], [0.994, 1.804, 19.11], [10.458, -0.181, 24.91], [2.759, 6.745, 19.761], [8.041, 7.06, 19.477], [2.542, 8.569, 23.803], [6.64, 5.316, 17.906], [9.163, 5.071, 25.285], [5.156, 1.41, 17.279], [4.19, 6.799, 21.244], [5.229, 5.076, 21.518], [3.278, 1.522, 21.568], [7.958, 5.238, 21.657], [9.906, 1.424, 17.931], [4.001, 3.4, 21.108], [9.379, 3.326, 21.146], [9.205, 6.814, 23.326], [3.912, 8.567, 25.276], [9.206, -0.185, 23.327], [1.103, 1.57, 25.331], [1.498, 8.439, 19.981], [5.53, 6.843, 19.733], [1.439, 5.014, 19.988], [6.678, -0.178, 23.518], [3.952, 3.316, 23.32], [1.424, 3.319, 23.515], [5.205, 6.819, 24.905], [0.876, 8.282, 17.763], [7.794, 8.57, 23.811], [2.54, 1.57, 23.802], [7.976, 8.58, 21.628], [6.351, 1.57, 25.331], [8.093, 3.615, 19.714], [10.512, 5.128, 21.439], [0.475, -0.299, 19.555], [5.205, -0.182, 24.903], [10.458, 3.319, 24.909], [4.27, -0.196, 18.071], [10.52, 8.484, 21.348], [1.427, 6.819, 23.517], [6.679, 6.821, 23.52], [6.663, 4.998, 19.986], [5.205, 3.319, 24.904], [6.352, 5.069, 25.332], [8.157, 1.518, 21.636], [6.655, 8.648, 19.943], [5.412, 3.383, 19.696], [7.792, 1.57, 23.81], [3.91, 1.568, 25.273], [3.912, 5.071, 25.275], [1.105, 5.068, 25.33], [10.458, 6.818, 24.909], [5.319, 8.568, 21.497], [9.276, 6.828, 21.174], [3.954, 6.815, 23.318], [5.517, 0.051, 19.833], [3.559, 9.455, 16.396], [9.203, 3.318, 23.327], [7.793, 5.07, 23.812], [6.352, 8.572, 25.331], [4.079, -0.337, 21.259], [10.621, 1.633, 21.014], [4.166, 5.355, 17.777], [5.086, 8.197, 15.757], [10.159, 6.142, 12.002], [6.873, 7.261, 15.596], [9.88, 9.897, 17.721], [1.875, 4.55, 15.158], [7.152, 1.726, 18.764], [10.563, 1.545, 12.831], [10.66, 6.675, 19.44], [8.579, 8.752, 14.376], [4.968, 8.616, 13.837], [5.684, 8.763, 17.831], [5.577, 6.36, 12.005], [1.62, 5.574, 17.641], [10.0, 1.656, 14.745], [10.81, 7.697, 14.043], [8.466, 8.803, 17.007], [3.542, 4.764, 13.242], [8.316, -0.478, 19.455], [4.106, 6.771, 13.263], [3.984, 6.61, 15.361], [4.016, 0.394, 12.655], [1.278, 2.212, 15.382], [7.804, 6.801, 17.293], [2.344, 0.896, 17.723], [10.535, -0.117, 15.751], [2.494, 2.571, 12.12], [7.16, 2.977, 12.986], [2.15, 0.397, 15.717], [3.079, 9.679, 19.56]]}, "run_times": ["melt and quench of 2 cells with the learned potential PET-MAD, 64 runs (174 atoms): 2,868 to 5,263 s each on 4 vCPUs (AMD EPYC, Intel Xeon).", "r²SCAN relaxation, 127 runs (174 atoms): 126 to 1,047 s each on 16 vCPUs (AMD EPYC, Intel Xeon).", "HSE06 single point, 4 runs (174 atoms): 421 to 773 s each on 16 vCPUs (AMD EPYC)."]}